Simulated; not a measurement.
{"formula": "BiNbO4", "space_group": "Cmc2_1", "property": "point defect", "of": {"defect": "O vacancy", "site": ["O", "4a", 0, 0.0933, 0.5827]}, "method": {"name": "r²SCAN supercell at one k-point, searched from several starting structures in PBEsol, corrected for its size, and set against HSE06's band edges", "program": "VASP 6.6.1, with our DFT code for the band edges and the permittivity, and pydefect 0.10.1 for the correction", "known_error": "Seven anion vacancies' levels were 0.6 eV from measured ones on average; formation energies were 0.5 eV off for Schottky and Frenkel pairs, nearly all in halides, and a like calculation of neutral oxygen vacancies was 0.8 eV off."}, "notes": ["The band edges are HSE06's, by our DFT code, 3.6 eV apart. Aligned by the mean electrostatic potential, HSE06's valence-band top lies 0.60 eV below r²SCAN's, and its conduction-band bottom 0.30 eV above r²SCAN's, whose gap is 2.73 eV with the supercell's settings. These values leave out spin–orbit coupling, which narrows the ground state's gap by 0.15 eV. Unless it is said below, a deep level stays put while those edges move, so its depth changes by that edge's shift.", "The remaining notes are on the crystal's structure and ground state.", "With spin–orbit coupling a gap in r²SCAN is usually too narrow, so it needn't be nearer the real one than the gap without."], "caution": "Some of these results are doubtful; see the notes after them.", "structure": {"cell": {"a": 3.915, "b": 15.102, "c": 5.645}, "sites": [["Bi", "4a", 0, 0.1923, 0], ["Nb", "4a", 0, 0.4178, 0.0448], ["O", "4a", 0, 0.0933, 0.5827], ["O", "4a", 0, 0.3008, 0.2763], ["O", "4a", 0, 0.3242, 0.8064], ["O", "4a", 0, 0.4804, 0.3631]], "relaxed_in": "r²SCAN", "starting_structure": "a calculated one from the Open Quantum Materials Database"}, "values": {"stable_charges": null, "transition_levels": null, "formation_energy_with_fermi_level_at_valence_band_top_eV": null, "formation_energy_with_fermi_level_in_mid_gap_eV": null}, "ground_state": {"method": "r²SCAN", "program": "our DFT code", "energy_above_hull_meV_per_atom": 25, "magnetic_order": "none"}, "notes_on_the_results": {"notes": ["By its imaginary polar vibration the perfect crystal would distort at 0 K, and these numbers are for the undistorted form.", "Charges from +2 to 0 were calculated, in a supercell of 48 atoms whose images lie 9.6 Å apart. There, at one mean-value k-point, away from Γ, VASP relaxed nine defect structures with PBEsol, and then, with r²SCAN, the best at each charge that the defect held. A relaxation stops, often at its first step in the second functional, once it is predicted to gain under 4 meV more in the first or 8 meV in the second, and that gain is counted. One that runs out of steps may have up to 50 meV left. The size correction (after Kumagai and Oba) uses a static permittivity taken as 37 to over 200 by axis. In our DFT code's perturbation theory with r²SCAN a polar vibration is imaginary, at 118i cm⁻¹, so the crystal has no static permittivity of its own, and that vibration is taken as real and very soft. Of two sites it is on the one that is lowest at a charge of +2, by 0.07 eV in PBEsol. Its other charges were started only there, and on another site its levels may differ. Of the four sites that O has, only three were calculated.", "The defect's levels aren't settled, since at a charge of +1 the whole cell rearranged. Started from the same rearrangement, the perfect supercell gains nothing that matters in PBEsol, so the rearrangement is the defect's own, and reaches too far for this cell.", "The study goes on without counting those runs of the defect, so none of the numbers below is settled. That leaves no calculated state at a charge of +1, though one there may be stable. It may lie far lower, so any formation energy below may be far too high, and any charge beyond those that were calculated is a guess. As the Fermi level rises through the gap, the defect's charge goes from +2 to 0. (+2/0) isn't settled: at a charge of +1, a state that holds its electron may be missing. Whatever that state's energy, the charges +2 and 0 cross 3.24 eV above the valence-band top and 0.39 eV below the conduction-band bottom. The charge of 0 may not be stable at all, since the state at a charge of +1 may lie lower.", "At a charge of +2, its 2 nearest Nb (at first 1.98 Å away) move about 0.2 Å outwards. At a charge of 0, its 2 nearest Nb (at first 1.98 Å away) move about 0.1 Å outwards.", "Formation energy, not settled: −0.11 eV with the Fermi level in mid-gap (−3.73 eV at the valence-band top and 2.74 eV at the conduction-band bottom), under the conditions of growth that favour the defect most, with a chemical potential, counted from the element at 0 K, of −2.38 eV for O, in equilibrium with elemental Bi and solid Nb₂O₅ from the Materials Project. Under the conditions that favour it least, it costs 1.28 eV more. Where the energy is below zero, the defect would form until it had moved the Fermi level.", "At a charge of +1 at least one starting structure didn't settle, or rearranged the whole cell, and is left out. It didn't settle on every site, so a lower one may have been missed. No run was made at a negative charge, since the search stops where PBEsol shows no level of the defect's own for more electrons, so such a state isn't ruled out.", "These further numbers aren't settled. With a calculated band mass of 0.88 free-electron masses, a hydrogen-like model would bind the electron at a charge of +1 by under 0.01 eV.", "The remaining notes are on the crystal's structure and ground state.", "The crystal lies 25 meV per atom above another structure of this formula, a measured one (COD 1532718) in space group Pnna.", "Without spin–orbit coupling, a wide gap in r²SCAN of an oxide of Bi is typically within about 10% of the measured edge of absorption."]}, "run_times": {"this_property": ["Our DFT code, r²SCAN single point (12 atoms, 48 k-points): 7 s on 4 vCPUs (AMD EPYC).", "Our DFT code, HSE06 single point with band energies (12 atoms, 48 k-points, bands at 4 k-points): 53 s on 16 vCPUs (AMD EPYC).", "Our DFT code, r²SCAN single point with band energies (12 atoms, 135 k-points, bands at 4 k-points): 13 s on 4 vCPUs (AMD EPYC).", "Our DFT code, r²SCAN DFPT Γ-point phonons, permittivity and Born charges with their ground state (12 atoms, 48 k-points, further k-points of its own for the field's response): 29 s on 16 vCPUs (AMD EPYC).", "pydefect, finite-size charge corrections, 9 runs: 2 to 3 s each on 4 vCPUs (AMD EPYC), summing to 22 s.", "Its runs, timed or not, include those on the perfect crystal, and any on an element, but not those behind its hull of competing phases."]}}